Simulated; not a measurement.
{"formula": "YMgRhCu", "space_group": "F-43m", "property": "relaxed structure and formation energy", "method": {"name": "r²SCAN", "program": "dft", "known_error": "On alloys and other crystals with few anions or none in our tests, it missed measured formation enthalpies by 0.05 eV per atom and volumes by 1.5% on average. Its competing phases and elements may have used any of our builds. Put on one zero, their energies agreed within 0.13 meV per atom in nine of ten, but about one magnetic run in fifty ended in another state."}, "notes": ["A learned potential took the relaxation's first steps, and DFT finished it. No distortion of lower symmetry was looked for, except any that an order of spins or orbitals brings, so the crystal may be unstable against one.", "The hull is built from a list of measured and predicted phases of these elements, in the same method. Most of those were relaxed by a learned potential and then loosely by DFT, which in a few left the potential's cell as it was.", "In our tests the cohesive energies of 22 transition metals missed by 0.4 eV per atom on average, and a compound carries its elements' errors in proportion.", "The states at the Fermi level are averaged over about 0.1 eV.", "The formation energy is relative to hcp Y (ferromagnetic in r²SCAN, unlike the real metal; the moments lower that metal by about 40 meV per Y atom), hcp Mg, fcc Rh and fcc Cu.", "Our list of phases has no other structure of this formula, so none was compared."], "values": {"formation_energy_eV_per_atom": -0.406, "energy_above_hull_meV_per_atom": 111, "cohesive_energy_eV_per_atom": 4.2, "band_gap_eV": 0.0, "states_at_fermi_level_per_eV_per_atom": 0.64, "unenhanced_sommerfeld_coefficient_mJ_per_K2_per_mol_of_atoms": 1.51, "density_g_per_cm3": 6.48, "volume_Å3_per_atom": 17.91, "magnetic_order": "none", "dimensions_of_bonding": 3, "is_polar": false, "nearest_neighbours_Å": {"Mg–Cu": 2.86, "Mg–Rh": 2.86, "Y–Rh": 2.86}, "neighbours": {"Y": "4 Rh at 2.86 Å, 4 Cu at 2.86 Å and 6 Mg at 3.30 Å", "Mg": "4 Rh at 2.86 Å, 4 Cu at 2.86 Å and 6 Y at 3.30 Å", "Rh": "4 Y at 2.86 Å, 4 Mg at 2.86 Å and 6 Cu at 3.30 Å", "Cu": "4 Mg at 2.86 Å, 4 Y at 2.86 Å and 6 Rh at 3.30 Å"}, "lowest_mixture_of_other_formulas": [{"formula": "YMgRh", "space_group": "Pnma", "share_of_atoms": 0.477, "formation_energy_eV_per_atom": -0.664, "structure_is_by_analogy": true}, {"formula": "YMg2Cu9", "space_group": "P6_3/mmc", "share_of_atoms": 0.273, "formation_energy_eV_per_atom": -0.168, "structure_is_from": "the Materials Project"}, {"formula": "Y3MgRh4", "space_group": "R-3m", "share_of_atoms": 0.182, "formation_energy_eV_per_atom": -0.796, "structure_is_from": "Alexandria"}, {"formula": "MgCu2", "space_group": "Fd-3m", "share_of_atoms": 0.068, "formation_energy_eV_per_atom": -0.126, "structure_is_from": "the Materials Project"}], "energy_above_that_mixture_meV_per_atom": 111}, "structure": {"cell": {"a": 6.593}, "sites": [["Y", "4a", 0, 0, 0], ["Mg", "4b", 0.5, 0.5, 0.5], ["Rh", "4c", 0.25, 0.25, 0.25], ["Cu", "4d", 0.75, 0.75, 0.75]], "relaxed_in": "r²SCAN", "before_relaxation": {"source": "a calculated one from the Alexandria database", "space_group": "F-43m", "cell": {"a": 6.653}, "sites": [["Y", "4a", 0, 0, 0], ["Mg", "4b", 0.5, 0.5, 0.5], ["Rh", "4c", 0.25, 0.25, 0.25], ["Cu", "4d", 0.75, 0.75, 0.75]]}}, "notes_on_the_results": {"notes": ["No lower state came from starting with parallel or opposed spins."]}, "run_times": {"relaxation_and_ground_state": ["The learned potential PET-MAD, first guess at the structure, which DFT may not use (4 atoms): 20 s on 4 vCPUs (AMD EPYC).", "r²SCAN single point, 8 runs: from 4 s (4 atoms, 432 k-points, spin-polarised, light settings) to 14 s (8 atoms, 256 k-points, spin-polarised, light settings) on 4 vCPUs, summing to 64 s.", "r²SCAN relaxation, 2 runs (4 atoms, 4 steps): 13 s (8×8×8 k-mesh) and 26 s (14×14×14 k-mesh) on 4 vCPUs (Intel Xeon).", "r²SCAN single point with band energies (4 atoms, 9×9×9 k-mesh, bands at 108 k-points): 15 s on 4 vCPUs (Intel Xeon).", "Together these used 9.2 vCPU-minutes."]}}